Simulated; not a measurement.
{"formula": "FrBa2Co2F9", "space_group": "R3m", "property": "electric field gradients and quadrupole couplings", "method": {"name": "r²SCAN+U (U = 2.3 eV on Co)", "program": "dft", "known_error": "In our tests on 74 crystals, none a known magnet or with a U, 83 quadrupole couplings lay typically 10% from the measured ones, but small ones can be far off, and in four salts with nearly degenerate d orbitals Fe's Mössbauer splittings were mostly 1.6 to 3 times too large."}, "notes": ["The gradients are for atoms at rest. Vzz is the tensor's principal value of largest size. A coupling is the size of eQVzz/h, for the isotope's tabulated quadrupole moment Q (Stone, IAEA, INDC(NDS)-0833, 2021). A site's number counts its element's sites in the structure's order.", "We haven't compared a gradient at Fr with measurement, so the known error doesn't cover it.", "The gradients are those of the magnetic state, whose order, uneven filling of the orbitals or slight distortion can give a site a gradient or an asymmetry that the structure's symmetry forbids. Where it makes a site's atoms differ, the largest is given. An NQR line leaves out the hyperfine field of that order, which would split it.", "The values leave out spin–orbit coupling.", "The remaining notes are on the crystal's structure and ground state.", "Nearly all the compounds of Fr from which the hull is built are copies of like elements' compounds, so a missing competing phase is likelier than usual.", "In our tests on five chlorides and bromides, the gap in r²SCAN with a U was up to 1.5 eV too narrow. We have tested no fluoride, whose gap may be several eV too narrow.", "r²SCAN+U can choose the wrong magnetic order, or give one to a crystal that really has none."], "caution": "The crystal's structure or ground state is in some doubt; see the notes after the results.", "values": {"sites": {"Fr": {"Vzz_1e21_V_per_m2": 10.4, "asymmetry": 0.0}, "Ba1": {"Vzz_1e21_V_per_m2": -12.7, "asymmetry": 0.0, "isotope": "137Ba", "quadrupole_coupling_size_MHz": 72.5, "highest_NQR_line_MHz": 36.2}, "Ba2": {"Vzz_1e21_V_per_m2": -5.07, "asymmetry": 0.0, "isotope": "137Ba", "quadrupole_coupling_size_MHz": 28.9, "highest_NQR_line_MHz": 14.5}, "Co1": {"Vzz_1e21_V_per_m2": 9.13, "asymmetry": 0.0, "Vzz_axis": "along c", "isotope": "59Co", "quadrupole_coupling_size_MHz": 92.7, "highest_NQR_line_MHz": 19.9}, "Co2": {"Vzz_1e21_V_per_m2": 9.42, "asymmetry": 0.0, "Vzz_axis": "along c", "isotope": "59Co", "quadrupole_coupling_size_MHz": 95.7, "highest_NQR_line_MHz": 20.5}, "F1": {"Vzz_1e21_V_per_m2": 6.64, "asymmetry": 0.02}, "F2": {"Vzz_1e21_V_per_m2": 6.22, "asymmetry": 0.44}, "F3": {"Vzz_1e21_V_per_m2": 3.83, "asymmetry": 0.46}}}, "structure": {"cell": {"a": 5.967, "c": 21.162}, "sites": [["Fr", "3a", 0, 0, 0], ["Ba", "3a", 0, 0, 0.2155], ["Ba", "3a", 0, 0, 0.4237], ["Co", "3a", 0, 0, 0.6092], ["Co", "3a", 0, 0, 0.8259], ["F", "9b", 0.1572, 0.8428, 0.544], ["F", "9b", 0.1611, 0.8389, 0.3187], ["F", "9b", 0.1686, 0.8314, 0.7813]], "relaxed_in": "r²SCAN+U (U = 2.3 eV on Co)", "starting_structure": "a guess, made by putting other elements into another crystal's structure, with its cell estimated from like compounds, by learned potentials and a fit to DFT's volumes"}, "ground_state": {"method": "r²SCAN+U", "program": "dft", "energy_above_hull_meV_per_atom": 24, "magnetic_order": "ferrimagnetic", "kind_of_order_is_decided_in_this_method": false}, "notes_on_the_results": {"notes": ["By Löwdin's projections, Co1's d orbitals hold 7.19 electrons, and dxy + dx²−y² − (dxz + dyz)/2 − dz² is +0.28, with z along the axis of Vzz; Co2's d orbitals hold 7.20 electrons, and dxy + dx²−y² − (dxz + dyz)/2 − dz² is +0.22, with z along the axis of Vzz. These counts move charge from anions to cations, so they compare only between sites with like neighbours, and to about 0.03 electron. A positive imbalance makes Vzz more positive, but uneven p orbitals, which aren't counted, often outweigh it.", "The remaining notes are on the crystal's structure and ground state.", "The magnetic order is undecided, since a last start reached a state below the one that is given, and no other orders were tried there. Its opposed Co moments are equal, as in an antiferromagnet, and it counts as ferrimagnetic only because no symmetry relates their sites.", "Relaxed from bonds that are long and short in turn from ion to ion, which the starting structure's symmetry forbids, the crystal reaches a state with opposed spins that lies 14.7 meV per Co below the state that is given, with a gap of about 4.0 eV. That shifts atoms by up to 0.29 Å, and the gain includes any tilts or other moves that come with it. So it would distort, and the values are the undistorted crystal's.", "The electrons with a U may settle in several states, and this is the lowest that a search found in this cell."]}, "run_times": {"this_property": ["r²SCAN+U single point with electric field gradients (14 atoms, 196 k-points, spin-polarised): 98 s on 4 vCPUs (Intel Xeon).", "r²SCAN+U single point (14 atoms, 196 k-points, spin-polarised): 1.8 min on 4 vCPUs (Intel Xeon).", "Together these used 14 vCPU-minutes."]}}